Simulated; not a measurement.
{"formula": "BaRu2As2", "space_group": "I4/mmm", "property": "Bader charges", "method": {"name": "r²SCAN, with Bader's analysis of the density", "program": "our DFT code", "known_error": "In our tests on over 100 crystals, our DFT code's and VASP's mean charges of an element differed by 0.01 e in the median, and by about 0.3 e at most, in perchlorates, where our DFT code's match a calculation with all the electrons."}, "notes": ["A Bader charge is not an oxidation state: in a salt it's usually smaller, and in an alloy it also counts how the atoms share the space.", "Our own script averages the atoms' charges, and gives any maximum of the density on a bond between two like atoms of a non-metal or metalloid to those atoms.", "Electrons between the atoms, as in an electride, count as an atom's unless the density has a maximum there."], "structure": {"cell": {"a": 4.163, "c": 12.394}, "sites": [["Ba", "2a", 0, 0, 0], ["Ru", "4d", 0, 0.5, 0.25], ["As", "4e", 0, 0, 0.349]], "relaxed_in": "r²SCAN", "starting_structure": "a calculated one from the Materials Project"}, "values": {"mean_charges_e": {"Ba": 1.34, "Ru": -0.19, "As": -0.48}, "mean_basin_volumes_Å3": {"Ba": 26.5, "Ru": 18.5, "As": 22.0}}, "ground_state": {"method": "r²SCAN", "program": "our DFT code", "energy_above_hull_meV_per_atom": 0, "magnetic_order": "none"}, "run_times": {"this_property": ["Our DFT code, r²SCAN single point with Bader charges (5 atoms, 800 k-points): 14 s on 4 vCPUs (Intel Xeon)."]}}